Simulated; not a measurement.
{"formula": "BaGaAlTe4", "space_group": "P4/nbm", "property": "point defect", "of": {"defect": "Mg on Al's site"}, "method": {"name": "HSE06 supercell at one k-point, with the atoms held where r²SCAN+rVV10 left them after a search in PBEsol, and corrected for its size", "program": "VASP 6.6.1, with our DFT code for the band gap and the permittivities, our DFT code for the step to the valence-band top, and pydefect 0.10.1 for the correction", "known_error": "Only two deep acceptors' levels were checked, which were 0.06 and 0.13 eV deeper than measured. Any check of this hybrid's levels against measurement, here or in the notes, used r²SCAN's step from the supercell's highest filled level to the valence-band top. None was repeated with the hybrid's own step, which is used here. That step is calculated in our DFT code, and is taken to be the same in VASP."}, "notes": ["Charges from +1 to −1 were calculated, in a supercell of 56 atoms whose images lie 13.4 Å apart. There, at one mean-value k-point, away from Γ, VASP relaxed eight defect structures with PBEsol, and then, with r²SCAN+rVV10, the best at each charge that the defect held. A relaxation stops, often at its first step in the second functional, once it is predicted to gain under 4 meV more in the first or 8 meV in the second, and that gain is counted. One that runs out of steps may have up to 50 meV left. The size correction (after Kumagai and Oba) uses a static permittivity of 9.3 to 11.8 by axis.", "Only the nearest neighbours are listed, so longer bonds may be left out.", "The remaining notes are on the crystal's structure and ground state.", "The gap in r²SCAN+rVV10 is typically 20 to 30% too narrow, by our tests.", "With spin–orbit coupling a gap in r²SCAN+rVV10 is usually too narrow, so it needn't be nearer the real one than the gap without."], "caution": "Some of these results are doubtful; see the notes after them.", "values": {"host_band_gap_eV": 1.67, "stable_charges": [0, -1], "transition_levels": [{"charges": "0/-1", "above_valence_band_eV": null, "below_conduction_band_eV": null}]}, "structure": {"origin_choice": 2, "cell": {"a": 8.511, "c": 6.724}, "sites": [["Ba", "2a", 0.25, 0.25, 0], ["Ga", "2c", 0.75, 0.25, 0], ["Al", "2d", 0.75, 0.25, 0.5], ["Te", "8m", 0.0812, 0.9188, 0.2525]], "relaxed_in": "r²SCAN+rVV10", "starting_structure": "a calculated one, made by putting other elements into a structure from the Materials Project or the Crystallography Open Database and relaxing it with the learned potential PET-OMat"}, "ground_state": {"method": "r²SCAN+rVV10", "program": "our DFT code", "energy_above_hull_meV_per_atom": 0, "magnetic_order": "none"}, "notes_on_the_results": {"notes": ["VASP then ran HSE06 on three of the defect's structures and on the perfect cell, with the atoms held. Those are the states that were stable in r²SCAN or might become so, and the hybrid hasn't tested any other charge. The valence-band top is the perfect cell's highest level, moved by HSE06's own step from its k-point to the true top, and the gap of 1.7 eV is HSE06's by our DFT code. These values leave out spin–orbit coupling, which narrows the ground state's gap by 0.25 eV. The step from the perfect cell's highest filled level to the valence-band top is 0.20 eV, by two HSE06 runs in our DFT code on r²SCAN+rVV10's structures: the perfect supercell at its one k-point, and the crystal's own cell on a k-mesh. Having only one k-point shifts that level, usually downwards through the exact exchange, and counting the step from it cancels that error.", "A carrier is widely spread in the hybrid. In so small a cell its exchange with itself and the size correction then make its level too deep, so that isn't settled. In our tests such acceptors came out 0.15 to 0.35 eV deeper than measured.", "As the Fermi level rises through the gap, the defect's charge goes from 0 to −1. (0/−1) isn't settled, and came out 0.11 eV above the valence-band top and 1.56 eV below the conduction-band bottom. No positive state was found to be stable in the gap (though the crossing (+1/0) lies only 0.21 eV inside the valence band).", "At a charge of −1, it has 4 Te at 2.76 Å and 2 Ga at 3.33 Å, where Al had 4 Te at 2.63 Å and 2 Ga at 3.36 Å. At a charge of 0, with one unpaired electron, it has 4 Te at 2.76 Å and 2 Ga at 3.34 Å, where Al had 4 Te at 2.63 Å and 2 Ga at 3.36 Å.", "At a charge of 0 a carrier has a wide orbital, which in so small a cell gains up to 0.07 eV too much by exchange with itself, so it may be bound that much less."]}, "run_times": {"this_property": ["Our DFT code, r²SCAN single point, 2 runs (14 atoms): 13 s (24 k-points) and 21 s (72 k-points) on 4 vCPUs (AMD EPYC).", "Our DFT code, r²SCAN single point with band energies (14 atoms, 24 k-points, bands at 34 k-points): 16 s on 16 vCPUs (AMD EPYC).", "Our DFT code, r²SCAN single point with band energies, 2 runs (14 atoms, 24 k-points): 19 s (bands at 11 k-points) and 19 s (bands at 8 k-points) on 4 vCPUs (AMD EPYC).", "Our DFT code, HSE06 single point with band energies (14 atoms, 36 k-points, bands at 1 k-point): 3.0 min on 16 vCPUs (AMD EPYC).", "Our DFT code, r²SCAN single point with band energies (14 atoms, 54 k-points, bands at 4 k-points): 16 s on 4 vCPUs (AMD EPYC).", "Our DFT code, r²SCAN DFPT Γ-point phonons, permittivity and Born charges with their ground state (14 atoms, 54 k-points, further k-points of its own for the field's response): 78 s on 16 vCPUs (AMD EPYC).", "pydefect, finite-size charge corrections, 13 runs: 2 to 4 s each on 4 vCPUs, summing to 32 s.", "Our DFT code, HSE06 single point of the perfect supercell for the step to the valence-band top (56 atoms, 1 k-point): 42 s on 16 vCPUs (Intel Xeon).", "Our DFT code, HSE06 single point with band edges for the step to the valence-band top (14 atoms, 36 k-points): 47 s on 16 vCPUs (Intel Xeon).", "Its runs, timed or not, include those on the perfect crystal, and the semilocal search for the defect's structures."]}}